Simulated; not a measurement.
{"formula": "Sr2Au3Ga4Ge", "space_group": "P-4m2", "property": "relaxed structure and formation energy", "method": {"name": "r²SCAN", "program": "our DFT code", "known_error": "On alloys and other crystals with few anions or none in our tests, it missed measured formation enthalpies by 0.05 eV per atom and volumes by 1.5% on average. Its competing phases and elements may have used one too. Put on one zero, their energies agreed within 0.13 meV per atom in nine of ten, but about one magnetic run in fifty ended in another state."}, "notes": ["A learned potential took the relaxation's first steps, and DFT finished it. No distortion of lower symmetry was looked for, except any that an order of spins or orbitals brings, so the crystal may be unstable against one.", "The values with spin–orbit coupling rest on a further run, with no atom moved. All the others leave it out. In our tests on six compounds, our DFT code and VASP differed by 0.01 eV per atom on average in the coupling's effect on the formation energy.", "The hull is built from a list of measured and predicted phases of these elements, in the same method. Most of those were relaxed by a learned potential and then loosely by DFT, which in a few left the potential's cell as it was.", "In our tests the cohesive energies of 22 transition metals missed by 0.4 eV per atom on average, and a compound carries its elements' errors in proportion.", "The states at the Fermi level are averaged over about 0.1 eV.", "A label such as Au1 counts that element's sites, in the structure's order.", "The formation energy is relative to fcc Sr (ferromagnetic in r²SCAN, unlike the real metal; the moments lower that metal by about 8 meV per Sr atom), fcc Au, α-Ga and diamond Ge.", "Our list of phases has no other structure of this formula, so none was compared."], "structure": {"cell": {"a": 4.467, "c": 10.702}, "sites": [["Sr", "2g", 0, 0.5, 0.2499], ["Au", "1a", 0, 0, 0], ["Au", "2g", 0, 0.5, 0.6278], ["Ga", "1c", 0.5, 0.5, 0.5], ["Ga", "1d", 0, 0, 0.5], ["Ga", "2g", 0, 0.5, 0.8668], ["Ge", "1b", 0.5, 0.5, 0]], "relaxed_in": "r²SCAN", "before_relaxation": {"source": "a calculated one from the Alexandria database", "space_group": "P-4m2", "cell": {"a": 4.535, "c": 10.789}, "sites": [["Sr", "2g", 0, 0.5, 0.2484], ["Au", "1a", 0, 0, 0], ["Au", "2g", 0, 0.5, 0.6287], ["Ga", "1c", 0.5, 0.5, 0.5], ["Ga", "1d", 0, 0, 0.5], ["Ga", "2g", 0, 0.5, 0.8681], ["Ge", "1b", 0.5, 0.5, 0]]}}, "values": {"formation_energy_eV_per_atom": -0.589, "energy_above_hull_meV_per_atom": 8, "cohesive_energy_eV_per_atom": 3.5, "band_gap_eV": 0.0, "states_at_fermi_level_per_eV_per_atom": 0.41, "unenhanced_sommerfeld_coefficient_mJ_per_K2_per_mol_of_atoms": 0.97, "density_g_per_cm3": 8.69, "volume_Å3_per_atom": 21.35, "magnetic_order": "none", "formation_energy_with_spin_orbit_eV_per_atom": -0.604, "band_gap_with_spin_orbit_eV": 0.0, "states_at_fermi_level_with_spin_orbit_per_eV_per_atom": 0.41, "dimensions_of_bonding": 3, "is_polar": false, "nearest_neighbours_Å": {"Au–Ga": 2.56, "Ga–Ge": 2.65, "Sr–Ga": 3.4}, "neighbours": {"Sr": "8 Ga (4 at 3.40 and 4 at 3.49 Å), 6 Au (4 at 3.42 and 2 at 3.48 Å) and 2 Ge at 3.48 Å", "Au1": "4 Ga at 2.65 Å, 4 Ge at 3.16 Å and 4 Sr at 3.48 Å [distorted cuboctahedron]", "Au2": "5 Ga (1 at 2.56 and 4 at 2.62 Å) and 4 Sr at 3.42 Å", "Ga1 and Ga2": "4 Au at 2.62 Å, 4 Ga at 3.16 Å and 4 Sr at 3.49 Å [distorted cuboctahedron]", "Ga3": "3 Au (1 at 2.56 and 2 at 2.65 Å), 2 Ge at 2.65 Å and 4 Sr at 3.40 Å", "Ge": "4 Ga at 2.65 Å, 4 Au at 3.16 Å and 4 Sr at 3.48 Å [distorted cuboctahedron]"}, "lowest_mixture_of_other_formulas": [{"formula": "SrAu2Ga2", "space_group": "P4/nmm", "share_of_atoms": 0.571, "formation_energy_eV_per_atom": -0.64, "structure_is_from": "the Materials Project"}, {"formula": "SrAuGa3", "space_group": "Cmcm", "share_of_atoms": 0.286, "formation_energy_eV_per_atom": -0.593, "structure_is_by_analogy": true}, {"formula": "Sr2AuGe3", "space_group": "Fmmm", "share_of_atoms": 0.086, "formation_energy_eV_per_atom": -0.722, "structure_is_from": "OQMD"}, {"formula": "Ge", "share_of_atoms": 0.057}], "energy_above_that_mixture_meV_per_atom": 8}, "notes_on_the_results": {"notes": ["No lower state came from starting with parallel spins."]}, "run_times": {"relaxation_and_ground_state": ["The learned potential PET-MAD, first guess at the structure, which DFT may not use (10 atoms): 13 s on 4 vCPUs (AMD EPYC).", "Our DFT code, r²SCAN single point, 5 runs (10 atoms): from 18 s (144 k-points, light settings) to 40 s (384 k-points) on 4 vCPUs (AMD EPYC), summing to 2.3 min.", "Our DFT code, r²SCAN relaxation, 2 runs (10 atoms, 5 steps): 14 s (196 k-points) and 21 s (384 k-points) on 16 vCPUs (AMD EPYC).", "Our DFT code, r²SCAN single point with band energies (10 atoms, 200 k-points, bands at 121 k-points): 27 s on 16 vCPUs (AMD EPYC).", "Our DFT code, r²SCAN single point with density of states (10 atoms, 147 k-points, 1,176-point k-mesh for the density of states): 13 s on 16 vCPUs (AMD EPYC).", "Our DFT code, r²SCAN+SOC single point with density of states (10 atoms, 147 k-points, 1,176-point k-mesh for the density of states): 63 s on 16 vCPUs (AMD EPYC).", "Together these used 47 vCPU-minutes."]}}